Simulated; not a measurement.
{"formula": "YWB4", "space_group": "Pbam", "property": "vacancy", "of": {"defect": "W vacancy", "charge": 0}, "method": {"name": "r²SCAN supercell, relaxed in a fixed cell", "program": "dft", "known_error": "In 25 pure metals the vacancy's energy was 0.3 eV from the measured one on average and up to 1.1 eV off, and five vacancies other than O's in compounds with a gap were 0.2 to 1.1 eV too low; no alloy or metallic compound was checked, and of magnetic compounds only two oxides, whose O vacancies were 0.3 and 0.9 eV too high."}, "notes": ["It is in a supercell of 96 atoms that repeats every 9.4 Å.", "In the compound the chemical potential of W is at most its element's, and wherever it is lower, the vacancy costs less by as much.", "This functional tends to spread holes that may really be localised, with a distortion and a deep level, and no starting structure was made to localise a single one.", "Only the neutral defect was calculated, though in a crystal with a gap a charged one may cost less.", "The values leave out spin–orbit coupling.", "The remaining notes are on the crystal's structure and ground state.", "In an intermetallic compound, boride, carbide or silicide of a transition metal, the gap in r²SCAN can be too wide as well as too narrow."], "values": {"formation_energy_with_its_atom_put_in_its_element_eV": 3.42, "the_same_with_no_atom_moved_eV": 3.88, "element_as": "bcc W (space group Im-3m)", "change_of_net_moment_muB": 0.0}, "structure": {"cell": {"a": 6.03, "b": 11.653, "c": 3.62}, "sites": [["Y", "4g", 0.1272, 0.1494, 0], ["W", "4g", 0.1297, 0.4161, 0], ["B", "4h", 0.024, 0.693, 0.5], ["B", "4h", 0.1136, 0.5472, 0.5], ["B", "4h", 0.1341, 0.9681, 0.5], ["B", "4h", 0.214, 0.8139, 0.5]], "relaxed_in": "r²SCAN", "starting_structure": "a calculated one from the Materials Project"}, "ground_state": {"method": "r²SCAN", "program": "dft", "energy_above_hull_meV_per_atom": 0, "magnetic_order": "none"}, "notes_on_the_results": {"notes": ["Relaxing moves the nearest atoms: 10 B by between 0.05 Å inwards and 0.06 Å outwards; 1 W by 0.12 Å inwards.", "The crystal's gap in r²SCAN is 0.29 eV, and the vacancy leaves 2.0 holes in the valence band or near it. Electrons or holes crowd the band of so small a cell, and an estimate of that, 0.03 eV, has been taken off the energy.", "A learned potential (PET-OMat) gave DFT its first guess, and found no other low minimum by pushing the atoms around this vacancy."]}, "run_times": {"this_property": ["The learned potential PET-OMat, relaxations of a supercell with a vacancy (95 atoms, 1 defect position): 27 s on 16 vCPUs (Intel Xeon).", "r²SCAN relaxation in a fixed cell, 2 runs (8 k-points, 5 steps): 26 s (96 atoms) and 33 s (95 atoms) on 16 vCPUs (AMD EPYC).", "r²SCAN single point, 4 runs (95 atoms): from 25 s (8 k-points) to 71 s (36 k-points) on 16 vCPUs (AMD EPYC), summing to 3.2 min.", "r²SCAN single point, 2 runs (24 atoms): 13 s (32 k-points) and 22 s (144 k-points) on 4 vCPUs (AMD EPYC).", "Together these used 77 vCPU-minutes.", "Its runs, timed or not, include those on the perfect crystal, but not any shared ones behind its element's energy."]}}